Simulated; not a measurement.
{"formula": "C17H11IN6", "space_group": "Cc", "property": "effective masses", "method": {"name": "r²SCAN+rVV10 without spin–orbit coupling or phonons, as the bare bands' conductivity masses, averaged over each edge's carriers at 300 K", "program": "The DFT code and BoltzTraP2 26.3.1"}, "notes": ["A carrier's mass is the harmonic mean over directions.", "The distance to the next band is the least at one k-point, among the states within 0.1 eV of the edge.", "A density-of-states mass gives the effective density of states at 300 K, and can lie under the conductivity mass where a band isn't parabolic.", "Spin–orbit coupling on its heavy atoms can change the masses markedly.", "Values are capped at 50 mₑ. A heavier mass is only rough, and the interpolation's noise can make it far too light.", "Coordinates of k are in the reciprocal axes of the conventional cell.", "The remaining notes are on the crystal's structure and ground state.", "With spin–orbit coupling a gap in r²SCAN+rVV10 is usually too narrow, so it needn't be nearer the real one than the gap without."], "caution": "Some of these results are doubtful; see the notes after them.", "values": {"electron_mass_mₑ": 9.8, "electron_masses_by_direction_mₑ": {"at 17° from the normal to the bc plane": 5.7, "along b": 14, "at 17° from c": 17}, "electron_density_of_states_mass_mₑ": 7.3, "effective_density_of_conduction_states_at_300_K_per_cm3": 4.9e+20, "conduction_bottom_at": "zone-boundary point k = (0, 1, 0)", "distance_to_the_next_conduction_band_eV": 0.0, "hole_mass_mₑ": 5.9, "hole_masses_by_direction_mₑ": {"along [101]": 2.0, "along b": "over 50", "at 12° from [10−1]": "over 50"}, "hole_density_of_states_mass_mₑ": 9.8, "effective_density_of_valence_states_at_300_K_per_cm3": 7.7e+20, "valence_top_at": "Γ", "distance_to_the_next_valence_band_eV": 0.0}, "structure": {"cell": {"a": 13.326, "b": 12.874, "c": 10.821, "beta": 113.48}, "sites": [["C", "4a", 0, -0.0092, 0], ["C", "4a", 0.0058, 0.0963, 0.9742], ["C", "4a", 0.0253, 0.3964, 0.7212], ["C", "4a", 0.0572, 0.0784, 0.4541], ["C", "4a", 0.105, 0.3916, 0.9667], ["C", "4a", 0.1176, 0.0403, 0.3848], ["C", "4a", 0.1193, 0.0664, 0.8654], ["C", "4a", 0.3113, 0.3097, 0.7431], ["C", "4a", 0.3363, 0.0944, 0.6908], ["C", "4a", 0.3654, 0.1749, 0.6209], ["C", "4a", 0.3538, 0.2255, 0.2117], ["C", "4a", 0.362, 0.2801, 0.6546], ["C", "4a", 0.3599, 0.1935, 0.0925], ["C", "4a", 0.4259, 0.2243, 0.4618], ["C", "4a", 0.4346, 0.196, 0.3334], ["C", "4a", 0.446, 0.326, 0.517], ["C", "4a", 0.4471, 0.1321, 0.0974], ["H", "4a", 0.0548, 0.1614, 0.4701], ["H", "4a", 0.071, 0.4368, 0.0258], ["H", "4a", 0.0948, 0.445, 0.734], ["H", "4a", 0.1675, 0.4357, 0.9495], ["H", "4a", 0.1623, 0.0923, 0.3463], ["H", "4a", 0.1664, 0.0985, 0.8126], ["H", "4a", 0.1373, 0.3187, 1.0188], ["H", "4a", 0.2868, 0.2723, 0.214], ["H", "4a", 0.2973, 0.2167, -0.0032], ["H", "4a", 0.4503, 0.4652, 0.0527], ["H", "4a", 0.4554, 0.1061, 0.0068], ["N", "4a", 0.0178, 0.3653, 0.8361], ["N", "4a", 0.0651, 0.1338, 0.909], ["N", "4a", 0.2693, 0.3295, 0.8152], ["N", "4a", 0.3112, 0.0315, 0.7492], ["N", "4a", 0.3915, 0.1491, 0.5184], ["N", "4a", 0.4073, 0.3533, 0.608], ["I", "4a", 0.1343, 0.3398, 0.3439]], "relaxed_in": "r²SCAN+rVV10", "starting_structure": "a measured one from the Crystallography Open Database"}, "ground_state": {"method": "r²SCAN+rVV10", "program": "dft", "energy_above_hull_meV_per_atom": 308, "magnetic_order": "none"}, "notes_on_the_results": {"notes": ["Holes, whose edge lies at Γ: 1.98 mₑ along [101], 230 along b and 320 at 12° from [10−1], with a harmonic mean of 5.86. Their density-of-states mass, with all bands and valleys, is 9.78 mₑ. At the edge's own wavevector, the next band lies 0.17 eV lower. Among the states within 0.1 eV of the edge, that vertical distance falls to zero.", "With spin–orbit coupling the valence top is at a point near k = (0, 0.33, 0), so the holes' masses may differ from these.", "The remaining notes are on the crystal's structure and ground state.", "Its volume ends 6% smaller than in the measured structure from which it began. The calculation leaves out thermal and zero-point expansion.", "In our tests on crystals of molecules, so narrow a gap in r²SCAN+rVV10 was typically 25 to 40% narrower than HSE06's, which may itself be too narrow."], "on_the_method": {"known_error": "We have no test on crystals of molecules or on bands as narrow as its electrons' and holes', whose masses depend strongly on the functional, and whose real carriers often hop as small polarons."}}, "run_times": {"this_property": ["r²SCAN+rVV10 single point with band energies, 5 runs (70 atoms, 12 k-points): from 16 s (bands at 23 k-points) to 4.4 min (bands at 320 k-points) on 16 vCPUs, summing to 10 min.", "BoltzTraP2, band interpolation and Boltzmann transport (70 atoms, 10 bands, 429 irreducible k-points): 5 s on 4 vCPUs (AMD EPYC).", "Together these used 2.7 vCPU-hours."]}}